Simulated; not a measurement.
{"formula": "LaY7O12", "space_group": "C2/c", "property": "relaxed structure and formation energy", "method": {"name": "r²SCAN", "program": "dft", "known_error": "On oxides and halides in our tests, it missed measured formation enthalpies by 0.07 eV per atom and volumes by 1% on average. Its competing phases and elements may have used one too. Put on one zero, their energies agreed within 0.13 meV per atom in nine of ten, but about one magnetic run in fifty ended in another state."}, "notes": ["A learned potential took the relaxation's first steps, and DFT finished it. No distortion of lower symmetry was looked for, except any that an order of spins or orbitals brings, so the crystal may be unstable against one.", "The hull is built from a list of measured and predicted phases of these elements, in the same method. Most of those were relaxed by a learned potential and then loosely by DFT, which in a few left the potential's cell as it was.", "In our tests the cohesive energies of 22 transition metals missed by 0.4 eV per atom on average, and a compound carries its elements' errors in proportion.", "A label such as Y1 counts that element's sites, in the structure's order.", "The formation energy is relative to double hcp La, hcp Y (ferromagnetic in r²SCAN, unlike the real metal; the moments lower that metal by about 40 meV per Y atom) and O₂ molecules.", "The gap in r²SCAN is typically 20 to 30% too narrow, by our tests."], "values": {"formation_energy_eV_per_atom": -3.835, "energy_above_hull_meV_per_atom": 13, "cohesive_energy_eV_per_atom": 7.18, "band_gap_eV": 4.61, "gap_is_direct": false, "least_direct_gap_eV": 4.64, "density_g_per_cm3": 5.16, "volume_Å3_per_atom": 15.33, "magnetic_order": "none", "dimensions_of_bonding": 3, "is_polar": false, "nearest_neighbours_Å": {"Y–O": 2.23, "La–O": 2.39}, "neighbours": {"La": "6 O (2 at 2.39, 2 at 2.40 and 2 at 2.43 Å) [LaO₆ octahedron, angles 78 to 102°]", "Y1, Y2, Y3, Y4 and Y5": "6 O at 2.23 to 2.38 Å", "O1, O3 and O5": "4 Y at 2.24 to 2.38 Å", "O2, O4 and O6": "3 Y at 2.23 to 2.38 Å and 1 La at 2.39 to 2.43 Å"}, "shortest_distances_of_other_pairs_Å": {"Y–Y": 3.52, "La–Y": 3.57}, "lowest_mixture_of_other_formulas": [{"formula": "Y2O3", "space_group": "Ia-3", "share_of_atoms": 0.875, "formation_energy_eV_per_atom": -3.871, "structure_is_from": "the Materials Project"}, {"formula": "La2O3", "space_group": "P-3m1", "share_of_atoms": 0.125, "formation_energy_eV_per_atom": -3.683, "structure_is_from": "the Materials Project"}], "energy_above_that_mixture_meV_per_atom": 13}, "structure": {"cell": {"a": 15.083, "b": 10.706, "c": 10.697, "beta": 134.75}, "sites": [["La", "4a", 0, 0, 0], ["Y", "4b", 0, 0.5, 0], ["Y", "4e", 0, 0.2235, 0.25], ["Y", "4e", 0, 0.7151, 0.25], ["Y", "8f", 0.2194, 0.2513, 0.721], ["Y", "8f", 0.2463, 0.4982, 0.5269], ["O", "8f", 0.0967, 0.3718, 0.4577], ["O", "8f", 0.1067, 0.1333, 0.7555], ["O", "8f", 0.1278, 0.3584, 0.0296], ["O", "8f", 0.1333, 0.1453, 0.2381], ["O", "8f", 0.1407, 0.404, 0.7699], ["O", "8f", 0.1463, 0.107, 0.5146]], "relaxed_in": "r²SCAN", "before_relaxation": {"source": "an ordered model of a disordered alloy, made by putting other elements into a structure from the Materials Project or the Crystallography Open Database and relaxing it with the learned potential PET-OMat", "space_group": "C2/c", "cell": {"a": 15.137, "b": 10.745, "c": 10.74, "beta": 134.76}, "sites": [["La", "4a", 0, 0, 0], ["Y", "4b", 0, 0.5, 0], ["Y", "4e", 0, 0.2235, 0.25], ["Y", "4e", 0, 0.7155, 0.25], ["Y", "8f", 0.2196, 0.2513, 0.7207], ["Y", "8f", 0.2466, 0.4985, 0.5271], ["O", "8f", 0.0969, 0.3723, 0.4574], ["O", "8f", 0.1064, 0.133, 0.7548], ["O", "8f", 0.1276, 0.358, 0.0294], ["O", "8f", 0.1327, 0.1452, 0.2375], ["O", "8f", 0.1411, 0.4038, 0.7699], ["O", "8f", 0.1463, 0.1068, 0.5149]]}}, "notes_on_the_results": {"notes": ["Through its 6 O, La shares edges with 6 Y, and corners with 6 Y. Through its 6 O, each Y shares edges with 0 to 2 La and 4 to 6 Y, and corners with 0 to 2 La and 4 to 6 Y (Y–O–Y 123 to 130°).", "Another structure of this formula, one built by analogy with a form of DyY₇O₁₂, in space group I2_12_12_1, is level with the crystal, and has nearly the same volume.", "No moments survive from a start with parallel spins.", "The band gap is indirect, from a point near k = (0, 0.67, 0) to Γ. The least direct gap lies at Γ. Here k is in the reciprocal axes of the conventional cell."]}, "run_times": {"relaxation_and_ground_state": ["The learned potential PET-MAD, first guess at the structure, which DFT may not use (40 atoms): 19 s on 4 vCPUs (Intel Xeon).", "r²SCAN single point, 2 runs (40 atoms): 16 s (4×4×4 k-mesh) and 17 s (24 k-points, spin-polarised) on 16 vCPUs (AMD EPYC).", "r²SCAN relaxation (40 atoms, 24 k-points, 4 steps): 12 s on 16 vCPUs (AMD EPYC).", "r²SCAN single point with band energies, 2 runs (40 atoms, 24 k-points): 19 s (bands at 25 k-points) and 29 s (bands at 69 k-points) on 16 vCPUs (AMD EPYC).", "Together these used 26 vCPU-minutes."]}}